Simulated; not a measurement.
{"formula": "MnS", "space_group": "F-43m", "property": "formation and cohesive energy", "units": {"formation energy": "eV per atom", "cohesive energy": "eV per atom"}, "notes": ["The measured volume is a single paper's, mostly at room temperature, and other papers' can differ from it by 1 or 2%.", "These energies are for 0 K, without zero-point motion, and without spin–orbit coupling unless their method names it.", "The starting structure is a measured one from the Crystallography Open Database, with 2 atoms in the primitive cell.", "The ground states with a U are in PBE+U (U = 3.9 eV on Mn).", "Each ground state has the lowest of a few collinear magnetic orders, which needn't be the real crystal's.", "A method without structure_from relaxed the crystal itself. Its time sums all of its runs on this crystal, with any search of magnetic orders. A method with structure_from starts from that ground state, whose runs its time leaves out, and so does one with relaxed_again_from, which then relaxes the crystal by its own method. Runs on elements and free atoms, which many crystals share, are mostly left out too. Machines differ, so like runs' times can differ severalfold. K-points are counted before symmetry."], "calculated": {"the local density approximation": [{"method": "LDA", "program": "our DFT code", "notes": ["The ground state's runs didn't search the filling of the open d or f shell, so a state of lower energy, perhaps with a gap, may have been missed.", "Its PAW files were made for PBE, and in tests two programs' LDA formation energies typically differed by 0.01 eV per atom, and by 0.02 in oxides."], "values": {"formation energy": -0.372}, "magnetic_order": "ferromagnetic, undecided", "vCPU_hours": 1.4, "longest_run": "Our DFT code, LDA relaxation (4 atoms, 784 k-points, spin-polarised, 16 steps): 7.2 min on 4 vCPUs (Intel Xeon)"}], "GGAs": [{"method": "BLYP", "program": "our DFT code", "values": {"formation energy": -0.763}, "magnetic_order": "antiferromagnetic", "vCPU_hours": 0.74, "longest_run": "Our DFT code, BLYP relaxation (8 atoms, 75 k-points, spin-polarised, 5 steps): 77 s on 4 vCPUs (Intel Xeon)"}, {"method": "PBE", "program": "our DFT code", "values": {"formation energy": -0.631}, "magnetic_order": "antiferromagnetic", "vCPU_hours": 0.28, "longest_run": "Our DFT code, PBE relaxation (8 atoms, 75 k-points, spin-polarised, 6 steps): 25 s on 4 vCPUs (AMD EPYC)"}, {"method": "PBEsol", "program": "our DFT code", "values": {"formation energy": -0.509}, "magnetic_order": "antiferromagnetic", "vCPU_hours": 0.84, "longest_run": "Our DFT code, PBEsol relaxation (2 atoms, 17×17×17 k-mesh, spin-polarised, 4 steps): 76 s on 4 vCPUs (Intel Xeon)"}, {"method": "revPBE", "program": "our DFT code", "values": {"formation energy": -0.679}, "magnetic_order": "antiferromagnetic", "vCPU_hours": 0.62, "longest_run": "Our DFT code, revPBE single point with band energies (8 atoms, 256 k-points, bands at 39 k-points, spin-polarised): 93 s on 4 vCPUs (Intel Xeon)"}, {"method": "RPBE", "program": "our DFT code", "values": {"formation energy": -0.709}, "magnetic_order": "antiferromagnetic", "vCPU_hours": 0.51, "longest_run": "Our DFT code, RPBE relaxation (8 atoms, 75 k-points, spin-polarised, 5 steps): 77 s on 4 vCPUs (Intel Xeon)"}], "GGAs with dispersion forces": [{"method": "BEEF-vdW", "program": "VASP 6.6.1", "values": {"formation energy": -0.819}, "magnetic_order": "antiferromagnetic"}, {"method": "optB86b-vdW", "program": "VASP 6.6.1", "values": {"formation energy": -0.646}, "magnetic_order": "antiferromagnetic"}, {"method": "optB88-vdW", "program": "VASP 6.6.1", "values": {"formation energy": -0.717}, "magnetic_order": "antiferromagnetic"}, {"method": "PBE+D3", "program": "our DFT code", "caution": "Some of these results are doubtful; see the notes after them.", "values": {"formation energy": -0.74}, "magnetic_order": "antiferromagnetic", "vCPU_hours": 0.31, "longest_run": "Our DFT code, PBE+D3 relaxation (2 atoms, 17×17×17 k-mesh, spin-polarised, 5 steps): 53 s on 4 vCPUs (Intel Xeon)", "notes_on_the_results": {"notes": ["D3's coefficients change steeply with this crystal's size, which may have given it a false cell, energy, modulus or magnetic order."]}}, {"method": "rev-vdW-DF2", "program": "VASP 6.6.1", "values": {"formation energy": -0.645}, "magnetic_order": "antiferromagnetic"}, {"method": "revPBE+D3", "program": "our DFT code", "caution": "Some of these results are doubtful; see the notes after them.", "values": {"formation energy": -0.871}, "magnetic_order": "antiferromagnetic", "vCPU_hours": 1.1, "longest_run": "Our DFT code, revPBE+D3 relaxation (8 atoms, 60 k-points, spin-polarised, 8 steps): 95 s on 4 vCPUs (Intel Xeon)", "notes_on_the_results": {"notes": ["D3's coefficients change steeply with this crystal's size, which may have given it a false cell, energy, modulus or magnetic order."]}}, {"method": "rVV10", "program": "VASP 6.6.1", "values": {"formation energy": -0.634}, "magnetic_order": "antiferromagnetic"}, {"method": "vdW-DF-cx", "program": "VASP 6.6.1", "values": {"formation energy": -0.609}, "magnetic_order": "antiferromagnetic", "notes_on_the_results": {"notes": ["Its formation energy is from antiferromagnetic fcc Mn (space group Fm-3m, not its usual form) and orthorhombic S₈ (space group Fddd)."]}}, {"method": "vdW-DF2", "program": "VASP 6.6.1", "values": {"formation energy": -0.847}, "magnetic_order": "antiferromagnetic"}, {"method": "vdW-DF3-opt2", "program": "VASP 6.6.1", "values": {"formation energy": -0.631}, "magnetic_order": "antiferromagnetic", "notes_on_the_results": {"notes": ["Its formation energy is from antiferromagnetic fcc Mn (space group Fm-3m, not its usual form) and orthorhombic S₈ (space group Fddd)."]}}], "meta-GGAs": [{"method": "LAK", "program": "VASP 6.6.1", "values": {"formation energy": -1.252}, "magnetic_order": "antiferromagnetic"}, {"method": "MS2", "program": "VASP 6.6.1", "values": {"formation energy": -0.83}, "magnetic_order": "antiferromagnetic", "notes_on_the_results": {"notes": ["Its formation energy is from antiferromagnetic distorted δ-Mn (space group I4/mmm, not its usual form) and orthorhombic S₈ (space group Fddd)."]}}, {"method": "OFR2", "program": "VASP 6.6.1", "notes": ["In our tests this functional took one or more elements, which it isn't run on, to energies that seem too low by over 0.1 eV per atom. A compound could do the same."], "values": {"formation energy": -0.76}, "magnetic_order": "antiferromagnetic"}, {"method": "revTPSS", "program": "VASP 6.6.1", "notes": ["In our tests this functional took one or more elements, which it isn't run on, to energies that seem too low by over 0.1 eV per atom. A compound could do the same."], "values": {"formation energy": -0.602}, "magnetic_order": "antiferromagnetic"}, {"method": "r²SCAN", "program": "our DFT code", "values": {"formation energy": -1.12, "cohesive energy": 4.21}, "magnetic_order": "antiferromagnetic", "vCPU_hours": 0.4, "longest_run": "Our DFT code, r²SCAN relaxation (8 atoms, 75 k-points, spin-polarised, 5 steps): 51 s on 4 vCPUs (Intel Xeon)", "notes_on_the_results": {"notes": ["Its formation energy is from antiferromagnetic δ-Mn (space group Im-3m, lower in r²SCAN than its usual form) and orthorhombic S₈ (space group Fddd)."]}}, {"method": "r²SCAN+D3", "program": "our DFT code", "values": {"formation energy": -1.164}, "magnetic_order": "antiferromagnetic", "vCPU_hours": 0.8, "longest_run": "Our DFT code, r²SCAN+D3 relaxation (8 atoms, 75 k-points, spin-polarised, 6 steps): 2.4 min on 4 vCPUs (Intel Xeon)"}, {"method": "r²SCAN+D4", "program": "our DFT code", "values": {"formation energy": -1.148}, "magnetic_order": "antiferromagnetic", "vCPU_hours": 0.59, "longest_run": "Our DFT code, r²SCAN+D4 relaxation (8 atoms, 75 k-points, spin-polarised, 6 steps): 99 s on 4 vCPUs (Intel Xeon)"}, {"method": "r²SCAN+rVV10", "program": "our DFT code", "values": {"formation energy": -1.103, "cohesive energy": 4.37}, "magnetic_order": "antiferromagnetic", "vCPU_hours": 1.0, "longest_run": "Our DFT code, r²SCAN+rVV10 relaxation (8 atoms, 75 k-points, spin-polarised, 6 steps): 4.1 min on 4 vCPUs (Intel Xeon)", "notes_on_the_results": {"notes": ["Its formation energy is from antiferromagnetic δ-Mn (space group Im-3m, lower in r²SCAN+rVV10 than its usual form) and orthorhombic S₈ (space group Fddd)."]}}, {"method": "SCAN", "program": "VASP 6.6.1", "values": {"formation energy": -1.05}, "magnetic_order": "antiferromagnetic"}], "functionals with a Hubbard U": [{"method": "PBE+U", "program": "our DFT code", "is_fitted_to_such_measurements": true, "notes": ["The reference energies of O₂, F₂, Cl₂ and each metal with a U, and most values of U, were fitted to measured formation enthalpies, which may have included this crystal's."], "values": {"formation energy": -1.019}, "magnetic_order": "antiferromagnetic", "vCPU_hours": 0.16, "longest_run": "Our DFT code, PBE+U single point with band energies (8 atoms, 256 k-points, bands at 38 k-points, spin-polarised): 29 s on 4 vCPUs (AMD EPYC)"}], "hybrid functionals": [{"method": "B3LYP", "program": "our DFT code", "values": {"formation energy": -1.3}, "magnetic_order": "antiferromagnetic", "vCPU_hours": 2.2, "longest_run": "Our DFT code, B3LYP relaxation (8 atoms, 32 k-points, spin-polarised, 5 steps): 2.5 min on 16 vCPUs (Intel Xeon)"}, {"method": "HSE06", "program": "our DFT code", "values": {"formation energy": -1.21}, "magnetic_order": "antiferromagnetic", "vCPU_hours": 3.7, "longest_run": "Our DFT code, HSE06 relaxation (8 atoms, 32 k-points, spin-polarised, 4 steps): 5.3 min on 16 vCPUs (Intel Xeon)"}, {"method": "HSEsol", "program": "our DFT code", "values": {"formation energy": -1.205}, "magnetic_order": "antiferromagnetic", "vCPU_hours": 3.0, "longest_run": "Our DFT code, HSEsol relaxation (8 atoms, 32 k-points, spin-polarised, 4 steps): 5.6 min on 16 vCPUs (Intel Xeon)"}, {"method": "PBE0", "program": "our DFT code", "values": {"formation energy": -1.226}, "magnetic_order": "antiferromagnetic", "vCPU_hours": 3.7, "longest_run": "Our DFT code, PBE0 relaxation (8 atoms, 32 k-points, spin-polarised, 4 steps): 4.5 min on 16 vCPUs (Intel Xeon)"}, {"method": "r²SCAN0", "program": "our DFT code", "values": {"formation energy": -1.371}, "magnetic_order": "antiferromagnetic", "vCPU_hours": 3.5, "longest_run": "Our DFT code, r²SCAN0 relaxation (8 atoms, 32 k-points, spin-polarised, 4 steps): 5.2 min on 16 vCPUs (Intel Xeon)"}, {"method": "r²SCANh", "program": "our DFT code", "values": {"formation energy": -1.246}, "magnetic_order": "antiferromagnetic", "vCPU_hours": 1.7, "longest_run": "Our DFT code, r²SCANh relaxation (8 atoms, 32 k-points, spin-polarised, 4 steps): 1.8 min on 16 vCPUs (Intel Xeon)"}]}, "without_a_value": [{"methods": ["AM05 in VASP"], "why": "It ran, and gave no value of this that we count. Its report says: Elemental S couldn't be calculated in AM05, so there is no formation energy."}, {"methods": ["r²SCAN-L in VASP"], "why": "Our set-up doesn't run it."}], "notes_on_the_results": {"notes_on_several_methods": [{"methods": ["BLYP", "PBE", "PBEsol", "revPBE", "RPBE", "BEEF-vdW"], "note": "Its formation energy is from α-Mn (space group I-43m, taken as ferrimagnetic, unlike the real metal) and orthorhombic S₈ (space group Fddd)."}, {"methods": ["optB86b-vdW", "optB88-vdW", "PBE+D3", "rev-vdW-DF2", "revPBE+D3", "rVV10", "vdW-DF2", "OFR2", "revTPSS"], "note": "Its formation energy is from antiferromagnetic γ-Mn (space group I4/mmm, not its usual form) and orthorhombic S₈ (space group Fddd)."}, {"methods": ["LAK", "r²SCAN+D3", "r²SCAN+D4", "SCAN", "B3LYP", "HSE06", "HSEsol", "PBE0", "r²SCAN0", "r²SCANh"], "note": "Its formation energy is from antiferromagnetic δ-Mn (space group Im-3m, not its usual form) and orthorhombic S₈ (space group Fddd)."}]}}